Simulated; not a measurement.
{"step": "CH2CHO* → CH2CO* + H*", "face": "Cu(111)", "about": "Part of a network of reactions for the thermal atomic layer deposition of Cu on itself. The slab was cut from the crystal at rev-vdW-DF2's lattice (a = 3.608 Å), and is 6.2 Å thick, with its lowest 50% of atoms held. In rev-vdW-DF2's tests of this slab with Cl, CO and an adatom, a finer k-mesh than the energies' moved an energy of adsorption by up to 0.02 eV (1.4%), a wider cell (where the site was the same) by 0.03 eV (2.2%), and more held layers by 0.04 eV (3.0%), where the percentages are of those energies' mean size.", "method": "Plane-wave PAW DFT in our DFT code. rev-vdW-DF2 made the structures and vibrations, from starts that learned potentials proposed, and r²SCAN+rVV10, optB88-vdW and RPBE are single points on those structures. optB88-vdW is close kin to rev-vdW-DF2, so their agreement shows little, and RPBE has no dispersion, so it binds large fragments too weakly. A star marks what is adsorbed. Each fragment is alone in its cell on a clean face, where a film that grows is crowded and rough. Energies are electronic, with no zero-point energy unless they say so. The slab is Cu64, with its lowest 32 atoms held, in a cell of 0.90 nm² by 22.5 Å, with a dipole correction. Its k-mesh is 2×2 shifted for structures and 4×4 shifted for energies, which are extrapolated from a Gaussian smearing of 0.2 eV. Each energy had a search for lower electronic states. rev-vdW-DF2's also tested for a magnet, and the other methods have spin only where it found one. Wavenumbers are with the slab held still, so by the reduced mass the stretch of a bond to one of its atoms is too low, by up to about half where that atom is much the lighter. Reactants and products are each at their lowest found, and apart, from runs that aren't among those timed here. Atoms count as bonded within 1.22 times the sum of their covalent radii plus 0.1 Å, and hollows of different stacking aren't told apart.", "search": "The learned potential PET-MAD began 18 scans and 40 guesses with the bonds half made, and refined the lowest, which it also tried at 24 other places. Another learned potential climbed from 32 copies of the lowest tops. DFT tried 4 of the lowest paths, and a lower one may exist. Moves between sites and conformers are taken to be faster than the step. One calculator jumped between all these structures, which is the likely cause of any warning on its trajectory's energy.", "known_errors": ["Against 15 barriers of small molecules on Ru, Rh, Ir and NiAl, derived from measurements (three are those of functionals that match molecular beams, one of them RPBE), the mean absolute error was 0.41 eV (46% of the mean size) in rev-vdW-DF2, 0.50 (55%) in r²SCAN+rVV10, 0.35 (39%) in optB88-vdW and 0.16 (18%) in RPBE. On average rev-vdW-DF2 put the 7 from the gas 0.56 eV (77%) too low, the 5 splittings on the surface 0.29 eV (31%) too low and the 3 recombinations 0.28 eV (22%) too high. In rev-vdW-DF2, 29 differences between them of over 0.2 eV (0.87 on average) were 58% off, and 86% had the right sign. So rev-vdW-DF2 missed our pass mark (0.2 eV and 25%, with differences under 50% off and 85% right in sign). RPBE met it. Trends between faces are barely tested. No measured case had a halogen, a precursor or a large ligand, or was on Mo or a silicide.", "A random 162 steps were searched again on PET-MAD alone, about three times as hard and from another seed. In rev-vdW-DF2 its top was over 0.1 eV lower (about 14% of a typical barrier) in 24, and that much higher in 11. Only 10 of the lower ones were converged saddles that lead to the products, and those were at most 0.5 eV lower.", "As a test of the program alone, VASP made r²SCAN+rVV10 single points on the same structures for 1099 steps of smaller fragments without spin. Its barriers differed from our DFT code's by a mean 0.004 eV (0.6% of their mean size), and by at most 0.03."], "outcome": "The top is a saddle that was converged on DFT's forces, with a negative curvature along its mode. DFT relaxations from its two sides gave the structures before and after it. Those could stop at 0.05 eV/Å, so either may be a shelf and no true minimum.", "top_above_the_reactants_eV": {"rev-vdW-DF2": 1.08, "r²SCAN+rVV10": 1.26, "optB88-vdW": 1.12, "RPBE": 0.88, "range": "0.38 eV, 35% of their mean size (0.18 eV without RPBE)"}, "reaction_energy_eV": {"rev-vdW-DF2": 0.71, "r²SCAN+rVV10": 0.86, "optB88-vdW": 0.73, "RPBE": 0.38, "range": "0.48 eV, 72% of their mean size (0.15 eV without RPBE)", "signs": "agree"}, "rates": {"about": "By transition-state theory, at kT/h over the highest in free energy of the top and the two sides, with no tunnelling, diffusion or count of equivalent paths. Where two fragments meet, a constant is per site, and is to be multiplied by both coverages. The adsorbate's atoms vibrate harmonically on a rigid slab, with imaginary modes and those under 50 cm⁻¹ raised to that, which understates the entropy of what is loosely bound.", "°C": [200, 300, 400], "forward": {"rev-vdW-DF2_zero_point_change_to_the_top_eV": -0.21, "rev-vdW-DF2_prefactor_over_the_top_at_300_°C_per_s": "5.6e+13", "log10_rate_constant_per_s": {"rev-vdW-DF2": [4.3, 6.0, 7.3], "r²SCAN+rVV10": [2.5, 4.5, 6.0], "optB88-vdW": [3.9, 5.7, 7.0], "RPBE": [6.5, 7.9, 8.8], "range": [4.0, 3.4, 2.8], "range_without_RPBE": [1.8, 1.5, 1.3]}}, "backward": {"rev-vdW-DF2_zero_point_change_to_the_top_eV": -0.05, "rev-vdW-DF2_prefactor_over_the_top_at_300_°C_per_s": "2.4e+12", "log10_rate_constant_per_s": {"rev-vdW-DF2": [8.9, 9.5, 10.0], "r²SCAN+rVV10": [8.6, 9.3, 9.8], "optB88-vdW": [8.6, 9.3, 9.8], "RPBE": [7.5, 8.4, 9.0], "range": [1.4, 1.1, 1.0], "range_without_RPBE": [0.3, 0.2, 0.2]}}}, "in_rev-vdW-DF2": {"apart": {"CH2CHO*": "C to 1 Cu (×2); O to 2 Cu", "CH2CO*": "C to 1 Cu", "H*": "H to 3 Cu"}, "along_the_path": {"before": {"eV_against_the_top_on_the_structures_mesh": -1.09, "parting_C4–H5_Å": 1.1, "bonded": "C to 1 Cu (×2); O to 2 Cu"}, "top": {"eV_against_the_top_on_the_structures_mesh": 0.0, "parting_C4–H5_Å": 1.84, "bonded": "C to 1 Cu; H to 1 Cu"}, "after": {"eV_against_the_top_on_the_structures_mesh": -0.39, "parting_C4–H5_Å": 3.27, "bonded": "C to 1 Cu; H to 3 Cu"}}, "at_the_top": {"bonds_to_the_slab_Å": {"C1–Cu(s)": [2.11], "H5–Cu(s)": [1.72]}, "own_bonds_Å": {"C1–H2": 1.1, "C1–H3": 1.09, "C1–C4": 1.4, "C4–O6": 1.18}, "bader_charge_e": -0.36, "bader_charges_e": {"C1": -0.11, "H2": 0.07, "H3": 0.06, "C4": 0.9, "H5": -0.22, "O6": -1.07}, "work_function_eV": {"clean": 5.02, "with_it": 4.79}, "d_band_centre_of_the_bonded_atoms_when_clean_eV": -2.44, "largest_move_of_a_slab_atom_Å": 0.18, "wavenumbers_cm-1": "590i 52 61 106 144 249 422 478 585 737 821 977 1009 1076 1353 1878 2967 3049", "structure_Å": "C1 0.00 0.00 2.21; H2 -0.61 0.57 2.93; H3 -0.23 -1.07 2.18; C4 1.37 0.28 2.34; H5 2.11 -0.95 1.18; O6 2.18 0.96 2.86; Cu(s) -0.36 0.38 0.16; Cu(s) 2.25 0.31 0.02"}}, "run_times": ["a search for a fragment's poses with the learned potential PET-MAD (70 atoms): 406 s on 16 vCPUs (AMD EPYC).", "a search for a step's saddles with the learned potential PET-MAD (70 atoms): 742 s on 16 vCPUs (Intel Xeon).", "rev-vdW-DF2 search for a saddle and its ends in our DFT code, with the learned potential PET-MAD choosing the steps, 2 runs (70 atoms): 905 to 1,776 s each on 16 vCPUs (Intel Xeon).", "rev-vdW-DF2 relaxation of a slab in our DFT code (64 atoms): 33 s on 16 vCPUs (AMD EPYC).", "rev-vdW-DF2 single point on a slab in our DFT code, with a search for lower electronic states, 3 runs (64 to 70 atoms): 61 to 867 s each on 16 vCPUs (AMD EPYC, Intel Xeon).", "r²SCAN+rVV10 single point on a slab in our DFT code, with a search for lower electronic states, 2 runs (64 to 70 atoms): 156 to 1,067 s each on 16 vCPUs (AMD EPYC, Intel Xeon).", "optB88-vdW single point on a slab in our DFT code, with a search for lower electronic states, 2 runs (64 to 70 atoms): 51 to 117 s each on 16 vCPUs (AMD EPYC, Intel Xeon).", "RPBE single point on a slab in our DFT code, with a search for lower electronic states, 2 runs (64 to 70 atoms): 42 to 60 s each on 16 vCPUs (AMD EPYC, Intel Xeon).", "searches for saddles and their ends with a learned potential, and not DFT (70 atoms): 20 s on one shared H100.", "rev-vdW-DF2 force constants of an adsorbate by finite differences in our DFT code (70 atoms): 642 s on 16 vCPUs (Intel Xeon)."]}